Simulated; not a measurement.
{"formula": "Ba4Bi2O", "space_group": "I4mm", "property": "point defect", "of": {"defect": "interstitial O"}, "method": {"name": "HSE06 supercell at one k-point, with the atoms held where r²SCAN+rVV10 left them after a search in PBEsol, and corrected for its size", "program": "VASP 6.6.1, with our DFT code for the band gap and the permittivities, and pydefect 0.10.1 for the correction"}, "notes": ["Charges from 0 to −2 were calculated, in a supercell of 56 atoms whose images lie 10.5 Å apart. There, at one mean-value k-point, away from Γ, VASP relaxed ten defect structures with PBEsol, and then, with r²SCAN+rVV10, the best at each charge that the defect held. A relaxation stops, often at its first step in the second functional, once it is predicted to gain under 4 meV more in the first or 8 meV in the second, and that gain is counted. One that runs out of steps may have up to 50 meV left. The size correction (after Kumagai and Oba) uses a static permittivity of 19 to 24 by axis.", "Only its likeliest places were calculated, so a lower one may have been missed. Only the nearest neighbours are listed, so longer bonds may be left out.", "The remaining notes are on the crystal's structure and ground state.", "The ground state's two gaps alone don't show whether spin–orbit coupling has inverted the bands.", "Without spin–orbit coupling, the gap in r²SCAN+rVV10 of a compound of Pb, Bi or Po can be far wider than the real one, as it is in PbTe and Bi₂Te₃.", "With spin–orbit coupling a gap in r²SCAN+rVV10 is usually too narrow, unless the bands are inverted, so it needn't be nearer the real one than the gap without."], "values": {"host_band_gap_eV": 1.07, "stable_charges": [0, -2], "further_charges_may_be_stable": true, "transition_levels": [{"charges": "0/-2", "above_valence_band_eV": 0.17, "below_conduction_band_eV": 0.9}]}, "structure": {"cell": {"a": 5.26, "c": 18.766}, "sites": [["Ba", "2a", 0, 0, 0], ["Ba", "2a", 0, 0, 0.3436], ["Ba", "4b", 0, 0.5, 0.1632], ["Bi", "2a", 0, 0, 0.5276], ["Bi", "2a", 0, 0, 0.8023], ["O", "2a", 0, 0, 0.144]], "relaxed_in": "r²SCAN+rVV10", "starting_structure": "a calculated one from the Materials Project"}, "ground_state": {"method": "r²SCAN+rVV10", "program": "our DFT code", "energy_above_hull_meV_per_atom": 0, "magnetic_order": "none"}, "notes_on_the_results": {"notes": ["VASP then ran HSE06 on four of the defect's structures and on the perfect cell, with the atoms held. Those are the states that were stable in r²SCAN or might become so, and the hybrid hasn't tested any other charge. The valence-band top is the perfect cell's highest level, moved by r²SCAN's step from its k-point to the true top, and the gap of 1.1 eV is HSE06's by our DFT code. These values leave out spin–orbit coupling, which narrows the ground state's gap by 0.52 eV.", "As the Fermi level rises through the gap, the defect's charge goes from 0 to −2. (0/−2) lies 0.17 eV above the valence-band top and 0.90 eV below the conduction-band bottom. It takes more than one electron at once (negative U), and there the charge −1 lies 0.13 eV higher by a hydrogen-like estimate. No positive state was found to be stable in the gap.", "Counting from the valence-band top, the study from r²SCAN+rVV10's energies, in the same gap, has (0/−2) at 0.17 eV.", "At a charge of −2, it has 4 Ba at 2.49 to 2.61 Å. At a charge of 0, it has 3 Ba at 2.55 Å and 2 Bi at 2.68 to 2.75 Å.", "No run was made at a positive charge, since the search stops where PBEsol shows no level of the defect's own for more holes, so such a state isn't ruled out."], "on_the_method": {"known_error": "This sort of defect wasn't checked systematically, but donors' levels deeper than 0.1 eV were 0.3 eV from measured ones on average, and anion vacancies' 0.5 eV."}}, "run_times": {"this_property": ["Our DFT code, r²SCAN single point, 2 runs (7 atoms): 6 s (36 k-points) and 18 s (147 k-points) on 4 vCPUs (Intel Xeon).", "Our DFT code, r²SCAN single point with band energies, 2 runs (7 atoms, 100 k-points): 8 s (bands at 3 k-points) and 15 s (bands at 59 k-points) on 4 vCPUs.", "Our DFT code, HSE06 single point with band energies (7 atoms, 75 k-points, bands at 1 k-point): 65 s on 16 vCPUs (AMD EPYC).", "Our DFT code, r²SCAN single point with band energies (7 atoms, 64 k-points, bands at 4 k-points): 9 s on 4 vCPUs (AMD EPYC).", "Our DFT code, r²SCAN DFPT Γ-point phonons, permittivity and Born charges with their ground state (7 atoms, 100 k-points, 600-point k-mesh for the density and further k-points of its own for the field's response): 52 s on 16 vCPUs (AMD EPYC).", "pydefect, finite-size charge corrections, 16 runs: 2 to 8 s each on 4 vCPUs, summing to 49 s.", "Its runs, timed or not, include those on the perfect crystal, and the semilocal search for the defect's structures."]}}